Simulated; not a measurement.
{"formula": "SrPd(PO4)2", "space_group": "P-3", "property": "electric field gradients and quadrupole couplings", "method": {"name": "r²SCAN", "program": "dft", "known_error": "In our tests on 74 crystals, 83 quadrupole couplings of various elements lay typically 10% from the measured ones, and within 25% four times in five, though small ones can be far off."}, "notes": ["The gradients are for atoms at rest. Vzz is the tensor's principal value of largest size. A coupling is the size of eQVzz/h, for the isotope's tabulated quadrupole moment Q (Stone, IAEA, INDC(NDS)-0833, 2021). A site's number counts its element's sites in the structure's order.", "The remaining notes are on the crystal's structure and ground state.", "In our tests on compounds of Rh, Ir, Pd, Pt or Au with oxygen or a halogen, the gap in r²SCAN was typically 30 to 50% narrower than HSE06's, which may itself be too wide."], "caution": "The crystal's structure or ground state is in some doubt; see the notes after the results.", "values": {"sites": {"Sr": {"Vzz_1e21_V_per_m2": 3.65, "asymmetry": 0.0, "isotope": "87Sr", "quadrupole_coupling_size_MHz": 26.9, "highest_NQR_line_MHz": 4.49}, "Pd": {"Vzz_1e21_V_per_m2": null}, "P": {"Vzz_1e21_V_per_m2": -2.24, "asymmetry": 0.0}, "O1": {"Vzz_1e21_V_per_m2": 6.94, "asymmetry": 0.0, "Vzz_axis": "along c (towards a neighbouring P)", "isotope": "17O", "quadrupole_coupling_size_MHz": 4.29, "highest_NQR_line_MHz": 1.29}, "O2": {"Vzz_1e21_V_per_m2": 12.6, "asymmetry": 0.61, "Vzz_axis": "at 30° to its shortest bond (to P)", "isotope": "17O", "quadrupole_coupling_size_MHz": 7.81, "highest_NQR_line_MHz": 2.2}}}, "structure": {"cell": {"a": 4.743, "c": 7.427}, "sites": [["Sr", "1a", 0, 0, 0], ["Pd", "1b", 0, 0, 0.5], ["P", "2d", "1/3", "2/3", 0.2698], ["O", "2d", "1/3", "2/3", 0.066], ["O", "6g", 0.037, 0.3401, 0.3311]], "relaxed_in": "r²SCAN", "starting_structure": "a calculated one from the Alexandria database"}, "ground_state": {"method": "r²SCAN", "program": "dft", "energy_above_hull_meV_per_atom": 20, "magnetic_order": "none"}, "notes_on_the_results": {"notes": ["In 10²¹ V/m², Vzz comes out as −1.35 (asymmetry 0.00) at Pd. That isn't given as a value, since it's what is left of large parts that cancel, on which our codes have disagreed.", "By Löwdin's projections, O1's p orbital along the axis of Vzz holds 1.56 electrons, and the two across it 1.73 each on average; O2's p orbital along the axis of Vzz holds 1.47 electrons, and the two across it 1.77 each on average. These counts move charge from anions to cations, so they compare only between sites with like neighbours, and to about 0.03 electron. In our tests such counts followed large changes of a gradient, but not always those of about 10%.", "The remaining notes are on the crystal's structure and ground state.", "Another structure of this formula, one built by analogy with a form of SrSnP₂O₈, in space group C2/c, lies 16 meV per atom below the crystal."]}, "run_times": {"this_property": ["r²SCAN single point with electric field gradients (12 atoms, 288 k-points): 10 s on 4 vCPUs (AMD EPYC).", "r²SCAN single point (12 atoms, 288 k-points): 13 s on 4 vCPUs (AMD EPYC).", "Together these used 92 vCPU-seconds."]}}